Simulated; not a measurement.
{"formula": "Sb2S3", "space_group": "C2/m", "property": "vacancy", "of": {"defect": "S vacancy", "site": ["S", "4i", 0.1509, 0, 0.1715], "charge": 0}, "method": {"name": "r²SCAN+rVV10 supercell, relaxed in a fixed cell", "program": "dft", "known_error": "In 25 pure metals the vacancy's energy was 0.3 eV from the measured one on average and up to 1.1 eV off, and five vacancies other than O's in compounds with a gap were 0.2 to 1.1 eV too low; no alloy or metallic compound was checked, and of magnetic compounds only two oxides, whose O vacancies were 0.3 and 0.9 eV too high."}, "notes": ["It is in a supercell of 60 atoms that repeats every 11.4 Å.", "In the compound the chemical potential of S is at most its element's, and wherever it is lower, the vacancy costs less by as much.", "Only the neutral defect was calculated, though in a crystal with a gap a charged one may cost less.", "An element's sites are numbered in the order in which the structure lists them.", "The values leave out spin–orbit coupling.", "The remaining notes are on the crystal's structure and ground state.", "The gap in r²SCAN+rVV10 is typically 20 to 30% too narrow, by our tests."], "caution": "The crystal's structure or ground state is in some doubt; see the notes after the results.", "structure": {"cell": {"a": 14.374, "b": 3.793, "c": 9.482, "beta": 97.82}, "sites": [["Sb", "4i", 0.0068, 0, 0.2928], ["Sb", "4i", 0.2461, 0, 0.6832], ["S", "4i", 0.1509, 0, 0.1715], ["S", "4i", 0.3533, 0, 0.5034], ["S", "4i", 0.4301, 0, 0.1468]], "relaxed_in": "r²SCAN+rVV10", "starting_structure": "a guess, made by putting other elements into another crystal's structure, and relaxing or resizing it with learned potentials"}, "values": {"formation_energy_with_its_atom_put_in_its_element_eV": 1.52, "the_same_with_no_atom_moved_eV": 2.03, "element_as": "orthorhombic S₈ (space group Fddd)", "change_of_net_moment_muB": 0.0}, "ground_state": {"method": "r²SCAN+rVV10", "program": "dft", "energy_above_hull_meV_per_atom": 41, "magnetic_order": "none"}, "notes_on_the_results": {"notes": ["Of the sites that DFT relaxed, the cheapest is S1.", "Relaxing moves the nearest atoms: 3 Sb by between 0.91 Å inwards and 0.22 Å outwards. That counts only the distance from the site, and the whole move is up to 1.91 Å. The distances that shorten by 0.4 Å or more, to under 3.6 Å, are 1 S–Sb from 4.78 to 2.53 Å, 1 S–Sb from 3.21 to 2.56 Å, 1 Sb–Sb from 4.01 to 3.00 Å, 1 S–Sb from 3.70 to 3.11 Å, 1 S–Sb from 4.78 to 3.37 Å and 1 S–S from 4.05 to 3.58 Å.", "The crystal's gap in r²SCAN+rVV10 is 1.35 eV, and the vacancy leaves no level deep in it, and no free electrons or holes. Its filled levels lie in the valence band or near it, so any electrons that it frees lie that low, which doesn't rule out a deep donor.", "One S lies 9.2 Å away, about as far as the supercell reaches, yet its bond to one Sb, which is 7.1 Å from the defect, goes from 2.67 to 2.81 Å. So the distortion may be that of the defect and its copies together, and a lone one's may differ. A learned potential (PET-OMat) gave DFT its first guesses. It also pushed the atoms around this vacancy to look for other minima, and the lowest that it reached in that way led DFT to the form that counts. Such a search can miss a still lower one. Also relaxed: S2, 0.03 eV higher (its largest move is Sb's 0.69 Å and its shortest new contact is Sb–Sb at 3.13 Å); S3, 0.23 eV higher (its largest move is S's 0.13 Å and its highest filled level lies about 0.5 eV above the valence band); S1 from its first guess, 0.24 eV higher (its largest move is Sb's 0.28 Å and its shortest new contact is Sb–Sb at 3.58 Å).", "The remaining notes are on the crystal's structure and ground state.", "Started from a learned potential's guess instead, DFT relaxes the crystal into another form, with space group C2/m and 24.91 Å³ per atom, which is 13 meV per atom lower.", "The crystal lies 41 meV per atom above another structure of this formula, one from the Materials Project in space group Pnma."]}, "run_times": {"this_property": ["The learned potential PET-OMat, relaxations of a supercell with a vacancy (59 atoms, 3 defect positions): 43 s on 16 vCPUs (AMD EPYC).", "r²SCAN+rVV10 relaxation in a fixed cell, 6 runs (4 k-points): from 31 s (59 atoms, 8 steps) to 89 s (59 atoms, 13 steps) on 16 vCPUs (Intel Xeon), summing to 4.6 min.", "r²SCAN+rVV10 single point, 15 runs (59 atoms): from 10 s (4 k-points) to 53 s (4 k-points, spin-polarised) on 16 vCPUs, summing to 6.6 min.", "r²SCAN+rVV10 single point, 2 runs (10 atoms): 9 s (24 k-points) and 16 s (96 k-points) on 4 vCPUs (Intel Xeon).", "Together these used 3.2 vCPU-hours.", "Its runs, timed or not, include those on the perfect crystal, but not any shared ones behind its element's energy."]}}